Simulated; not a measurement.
{"formula": "TaFeSi", "space_group": "P2_1/m", "property": "relaxed structure and formation energy", "method": {"name": "r²SCAN", "program": "dft", "known_error": "On magnetic metals in our tests, it missed measured formation enthalpies by 0.08 eV per atom and volumes by 2% on average. Its competing phases and elements may have used any of our builds. Put on one zero, their energies agreed within 0.13 meV per atom in nine of ten, but about one magnetic run in fifty ended in another state."}, "notes": ["A learned potential took the relaxation's first steps, and DFT finished it. No distortion of lower symmetry was looked for, except any that an order of spins or orbitals brings, so the crystal may be unstable against one.", "The values with spin–orbit coupling rest on a further run, with no atom moved and the spins started along c. All the others leave it out.", "The hull is built from a list of measured and predicted phases of these elements, in the same method. Most of those were relaxed by a learned potential and then loosely by DFT, which in a few left the potential's cell as it was.", "In our tests the cohesive energies of 22 transition metals missed by 0.4 eV per atom on average, and a compound carries its elements' errors in proportion.", "The states at the Fermi level are averaged over about 0.1 eV.", "A label such as Ta1 counts that element's sites, in the structure's order.", "The formation energy is relative to bcc Ta, ferromagnetic bcc Fe and diamond Si.", "r²SCAN puts the magnetic metals Cr, Fe and Co too low in energy beside many of their compounds, so one that has been made can seem unstable, most of all where that element is among its competing phases. In our tests, the formation energies of CoSb, Co₂P, Zr₂Co, HfCo₂, FeGe, FeSi and Cr₃Si lay about 0.1 to 0.2 eV per atom above measured ones, but those of Pt's alloys with Cr or Fe (CrPt₃, FePt, FePt₃ and Fe₃Pt) lay about as far below.", "r²SCAN can give a metal moments that are too large, or that the real one lacks, and can choose the wrong order."], "values": {"formation_energy_eV_per_atom": -0.514, "energy_above_hull_meV_per_atom": 13, "cohesive_energy_eV_per_atom": 6.28, "band_gap_eV": 0.0, "states_at_fermi_level_per_eV_per_atom": 0.51, "unenhanced_sommerfeld_coefficient_mJ_per_K2_per_mol_of_atoms": 1.2, "density_g_per_cm3": 10.78, "volume_Å3_per_atom": 13.6, "magnetic_order": "antiferromagnetic", "kind_of_order_is_decided_in_this_method": true, "net_moment_μB_per_formula_unit": 0.0, "formation_energy_with_spin_orbit_eV_per_atom": -0.515, "band_gap_with_spin_orbit_eV": 0.0, "states_at_fermi_level_with_spin_orbit_per_eV_per_atom": 0.51, "dimensions_of_bonding": 3, "is_polar": false, "nearest_neighbours_Å": {"Fe–Si": 2.33, "Ta–Si": 2.59}, "neighbours": {"Ta1": "5 Si (1 at 2.60, 2 at 2.61 and 2 at 2.62 Å), 7 Fe at 2.74 to 2.91 Å and 3 Ta (1 at 3.34, 1 at 3.35 and 1 at 3.39 Å)", "Ta2": "5 Si (2 at 2.59, 2 at 2.61 and 1 at 2.66 Å), 5 Fe (2 at 2.85, 2 at 2.87 and 1 at 3.06 Å) and 5 Ta (2 at 3.11, 1 at 3.34 and 2 at 3.39 Å)", "Ta3": "5 Si at 2.61 Å, 6 Fe at 2.82 to 3.13 Å and 6 Ta at 3.11 to 3.50 Å", "Fe1": "4 Si (2 at 2.35, 1 at 2.38 and 1 at 2.42 Å), 3 Fe (2 at 2.60 and 1 at 2.71 Å) and 5 Ta (2 at 2.81, 2 at 2.82 and 1 at 2.97 Å) [distorted cuboctahedron]", "Fe2": "4 Si (2 at 2.33 and 2 at 2.41 Å), 2 Fe at 2.66 Å and 6 Ta at 2.74 to 3.06 Å", "Fe3": "4 Si (2 at 2.34, 1 at 2.42 and 1 at 2.45 Å), 1 Fe at 2.71 Å and 7 Ta (4 at 2.85, 2 at 2.90 and 1 at 3.13 Å)", "Si1": "5 Fe (2 at 2.34, 2 at 2.35 and 1 at 2.38 Å) and 4 Ta (1 at 2.60 and 3 at 2.61 Å)", "Si2": "3 Fe (1 at 2.41 and 2 at 2.42 Å) and 6 Ta at 2.61 Å", "Si3": "4 Fe (2 at 2.33, 1 at 2.41 and 1 at 2.45 Å) and 5 Ta (2 at 2.59, 2 at 2.62 and 1 at 2.66 Å)"}, "shortest_distances_of_other_pairs_Å": {"Si–Si": 3.5}, "lowest_mixture_of_other_formulas": [{"formula": "Ta5Si3", "space_group": "I4/mcm", "share_of_atoms": 0.49, "formation_energy_eV_per_atom": -0.669, "structure_is_from": "the Materials Project"}, {"formula": "Fe3Si", "space_group": "Pm-3n", "share_of_atoms": 0.408, "formation_energy_eV_per_atom": -0.217, "structure_is_from": "our own calculations"}, {"formula": "Ta4Fe4Si7", "space_group": "I4/mmm", "share_of_atoms": 0.102, "formation_energy_eV_per_atom": -0.473, "structure_is_from": "the Materials Project"}], "energy_above_that_mixture_meV_per_atom": -50}, "structure": {"cell": {"a": 6.39, "b": 3.496, "c": 10.958, "beta": 90.46}, "sites": [["Ta", "2e", 0.0277, 0.25, 0.2123], ["Ta", "2e", 0.5305, 0.25, 0.1161], ["Ta", "2e", 0.645, 0.25, 0.419], ["Fe", "2e", 0.0097, 0.25, 0.5879], ["Fe", "2e", 0.1363, 0.25, 0.9551], ["Fe", "2e", 0.638, 0.25, 0.7046], ["Si", "2e", 0.237, 0.25, 0.4169], ["Si", "2e", 0.2688, 0.25, 0.7501], ["Si", "2e", 0.7647, 0.25, 0.9165]], "relaxed_in": "r²SCAN", "before_relaxation": {"source": "a calculated one from the Alexandria database", "space_group": "P2_1/m", "cell": {"a": 6.253, "b": 3.683, "c": 10.584, "beta": 90.3}, "sites": [["Ta", "2e", 0.011, 0.25, 0.2019], ["Ta", "2e", 0.5163, 0.25, 0.1218], ["Ta", "2e", 0.6552, 0.25, 0.424], ["Fe", "2e", 0.0046, 0.25, 0.5879], ["Fe", "2e", 0.1452, 0.25, 0.9579], ["Fe", "2e", 0.6466, 0.25, 0.7057], ["Si", "2e", 0.2341, 0.25, 0.4097], ["Si", "2e", 0.2758, 0.25, 0.7493], ["Si", "2e", 0.7749, 0.25, 0.9239]]}}, "notes_on_the_results": {"notes": ["The crystal lies 13 meV per atom above another structure of this formula, one from the Materials Project in space group Pnma. That structure has a formation energy of −0.527 eV per atom and 13.6 Å³ per atom, and is listed with 12 atoms in its primitive cell. On its own mesh of k-points, that structure's gap is zero in r²SCAN. The Materials Project or the COD lists a sample in that space group.", "The Fe₃Si in the mixture lies 15 meV per atom below a measured form, which is in space group Fm-3m (COD 9015475)."]}, "run_times": {"relaxation_and_ground_state": ["The learned potential PET-OMat, first guess at the structure, which DFT may not use (18 atoms): 12 s on 4 vCPUs (Intel Xeon).", "r²SCAN single point (18 atoms, 40 k-points, spin-polarised): 1.9 min on 4 vCPUs (Intel Xeon).", "r²SCAN relaxation, 7 runs (spin-polarised): from 28 s (18 atoms, 162 k-points, 5 steps) to 96 s (36 atoms, 96 k-points, 6 steps) on 16 vCPUs (Intel Xeon), summing to 6.9 min.", "r²SCAN single point, 59 runs: from 8 s (18 atoms, 144 k-points, light settings) to 72 s (36 atoms, 72 k-points, spin-polarised, light settings) on 16 vCPUs, summing to 28 min.", "r²SCAN single point with band energies (36 atoms, 168 k-points, bands at 164 k-points, spin-polarised): 1.9 min on 16 vCPUs (Intel Xeon).", "r²SCAN single point with density of states (36 atoms, 48 k-points, 384-point k-mesh for the density of states, spin-polarised): 55 s on 16 vCPUs (Intel Xeon).", "r²SCAN+SOC single point with density of states (36 atoms, 48 k-points, 384-point k-mesh for the density of states): 4.0 min on 16 vCPUs (Intel Xeon).", "Together these used 11 vCPU-hours."]}}